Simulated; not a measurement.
{"formula": "LaRhAs", "space_group": "I4_1md", "property": "optical response and colour of a metal", "method": {"name": "r²SCAN", "program": "dft", "known_error": "In our tests on 21 metals, its reflectance near 633 nm missed the measured one by 4 percentage points in the median, but by 19 to 28 in copper, TiN and AuAl₂, and in an earlier test by 38 in VN."}, "notes": ["The spectrum is that of independent particles, without local fields or spin–orbit coupling. The free electrons' damping isn't calculated, but taken as 0.1 eV. The transitions between bands are smeared by 0.1 eV, and their lifetimes, which would smooth peaks and dips, are left out.", "A reflectance is a flat surface's at normal incidence, and the colour is that of its mirror reflection in daylight. They and ε are means over polarisations. The film is free-standing and has that mean ε, and the sunlight is AM1.5G. The sphere is far smaller than the wavelength, and a value for a range is a mean over photon energy. The dip is the lowest clear local minimum from 390 to 750 nm, and its place is only rough.", "r²SCAN misplaces the f levels of La, so the transitions from or to them are unreliable.", "The lowest plasmon is taken as the first energy at which ε₁ rises through zero with an ε₂ under 2, or under 5 if that zero is sharp. The strongest peak of energy loss can lie far higher. Over 8 eV ε₁ often grazes zero, so the plasmon can be many eV wide, and another zero could have counted. Its energy hasn't been tested against measurement."], "structure": {"cell": {"a": 4.197, "c": 15.003}, "sites": [["La", "4a", 0, 0, 0], ["Rh", "4a", 0, 0, 0.4154], ["As", "4a", 0, 0, 0.5801]], "relaxed_in": "r²SCAN", "starting_structure": "a measured one from the Crystallography Open Database"}, "values": {"unscreened_plasma_energy_of_free_electrons_eV": 3.04, "least_unscreened_plasma_energy_over_polarisations_eV": 2.45, "polarisation_of_plasmon_and_onset": "across c", "lowest_plasmon_eV": 13.55, "interband_onset_eV": null, "reflectance_percent": {"450 nm": 41, "550 nm": 49, "633 nm": 55, "650 nm": 53}, "permittivity_at_633_nm": {"ε1": 3.1, "ε2": 22}, "dip_in_reflectance": {"wavelength_nm": 740, "reflectance_percent": 48}, "interband_ε2": {"0.5 eV": 27, "0.75 eV": 15, "1 eV": 21, "1.25 eV": 25, "1.5 eV": 17, "2 eV": 21, "3 eV": 10, "5 eV": 8.8}, "colour_CIELAB": {"L*": 76, "a*": 2, "b*": 9, "C*": 10}, "sunlight_absorbed_by_an_opaque_piece_percent": 51, "daylight_through_a_10_nm_film_percent": 28, "width_of_hyperbolic_range_eV": 0.0, "absorption_of_a_small_sphere_in_water_um2_per_um3": {"400 to 700 nm": 18, "700 to 1350 nm": 5.3}, "mean_interband_ε2_from_800_to_2500_nm": 20}, "ground_state": {"method": "r²SCAN", "program": "dft", "energy_above_hull_meV_per_atom": 0, "magnetic_order": "none"}, "notes_on_the_results": {"notes": ["The free electrons' plasma energy is 3.04 eV (3.3 across c and 2.4 along c). The plasmon is given for light polarised across c, where the crystal conducts best. That polarisation's ε₁ first rises through zero at 0.74 eV, but with an ε₂ of 13 that is too damped to count as a plasmon. The lowest zero that is sharp, or has little loss, is the plasmon at 13.55 eV.", "Up to 8 eV, the mean ε₂ of the transitions between bands has local peaks of 25 at 1.2 eV, 22 at 1.9 eV and 9.9 at 4.8 eV. For light polarised across c, the ε₂ of the transitions between bands is already over 1 at 0.3 eV, the lowest energy that is looked at, so no onset is given. A clear window, in which it stays under 1 just above the plasmon, is looked for only where the plasmon lies under 5 eV.", "At 633 nm, by axis, ε is 7.6 + 24i across c and −5.8 + 19i along c. Depending on the polarisation, it reflects 52% across c and 59% along c, a contrast of 7 points.", "The absorption of a small sphere of it in water has no strong, clear peak between 0.5 and 5 eV, but rises to 51 μm² per μm³ by 5 eV. The sphere's plasmon needs ε₁ near −3.5 and a small ε₂.", "From 1.27 eV to 2.25 eV, ε₁ is negative for one polarisation and positive for another, and that is the widest of several such stretches. But to count as hyperbolic it has to be larger in size than ε₂ in both, and no such range is 0.05 eV wide. Within that stretch it comes nearest at 1.48 eV, where ε is 9.1 + 15i across c and −10 + 24i along c."]}, "run_times": {"this_property": ["r²SCAN single point with independent-particle optics (6 atoms, 512 k-points, 72 empty bands): 9.8 min on 4 vCPUs (AMD EPYC)."]}}